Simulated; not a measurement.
{"formula": "BaSr2Si3O9", "space_group": "P-1", "property": "Seebeck coefficient against doping and temperature", "of": {"carriers": "holes"}, "method": {"name": "Boltzmann equation at a constant relaxation time, on HSE06's bands with spin–orbit coupling, as our own script fitted them to its levels and r²SCAN's", "program": "The DFT code and BoltzTraP2 26.3.1", "known_error": "In our only tests with gaps over 1 eV in r²SCAN, on three oxides and TiCoSb, whose gaps reach 2.2 eV, it fell short of all 14 measured coefficients, typically by a third. Our checks add no k-points between the lines that a note describes, so a value can occasionally be off by several times what they show, above all where many bands cross near an edge, as in a supercell."}, "notes": ["Each mass is that of one parabolic band with as many holes and the same conductivity or Seebeck coefficient.", "While one sign of carrier conducts, the coefficient depends on how the relaxation time changes with energy, and not on its length. The second set of values has scattering in proportion to the density of states, which in doped crystals missed measurements by more, nearly always falling short, and sometimes had the wrong sign.", "The highest power factor is sought among the dopings of 10¹⁷ to 10²¹ per cm³ that give the coefficient the carriers' own sign, and leave the Fermi level within 0.5 eV of the gap.", "Doping only moves the Fermi level in the static crystal's bands, which is crude at 10²¹ per cm³. Phonon drag and polarons are left out, and whether the crystal can be so doped or so heated isn't calculated.", "The remaining notes are on the crystal's structure and ground state.", "The gap in r²SCAN is typically 20 to 30% too narrow, by our tests."], "caution": "Some of these results are doubtful; see the notes after them.", "structure": {"cell": {"a": 6.93, "b": 6.949, "c": 9.882, "alpha": 82.87, "beta": 69.8, "gamma": 77.03}, "sites": [["Ba", "2i", 0.1932, 0.0617, 0.1529], ["Sr", "2i", 0.2548, 0.736, 0.5019], ["Sr", "2i", 0.4307, 0.571, 0.831], ["Si", "2i", 0.013, 0.5597, 0.2025], ["Si", "2i", 0.2233, 0.2293, 0.5238], ["Si", "2i", 0.3415, 0.1058, 0.7853], ["O", "2i", 0.0029, 0.3526, 0.6421], ["O", "2i", 0.109, 0.2431, 0.8734], ["O", "2i", 0.1147, 0.6173, 0.761], ["O", "2i", 0.1532, 0.1209, 0.4207], ["O", "2i", 0.2496, 0.4932, 0.1012], ["O", "2i", 0.3081, 0.0535, 0.6361], ["O", "2i", 0.3824, 0.9149, 0.8875], ["O", "2i", 0.3903, 0.3684, 0.4488], ["O", "2i", 0.4764, 0.7708, 0.2482]], "relaxed_in": "r²SCAN", "starting_structure": "a guess, made by putting other elements into another crystal's structure, and relaxing or resizing it with learned potentials"}, "values": {"net_doping_per_cm3": [1e+18, 1e+19, 1e+20, 1e+21], "seebeck_coefficient_microvolt_per_K": {"300 K": [696, 497, 299, 97], "600 K": [722, 523, 323, 110], "900 K": [731, 533, 333, 121]}, "seebeck_coefficient_with_scattering_by_density_of_states_microvolt_per_K": {"300 K": [688, 489, 291, 94], "600 K": [718, 520, 320, 109], "900 K": [728, 529, 329, 116]}, "seebeck_coefficient_by_axis_microvolt_per_K": {"best conducting": {"300 K": [697, 499, 300, 98], "600 K": [722, 524, 324, 111], "900 K": [730, 532, 332, 118]}, "second": {"300 K": [667, 468, 268, 45], "600 K": [694, 495, 295, 83], "900 K": [753, 554, 357, 177]}, "third": {"300 K": [null, null, null, null], "600 K": [null, null, null, null], "900 K": [null, null, null, null]}}, "conductivity_over_relaxation_time_1e18_per_ohm_m_s": {"300 K": [0.0088, 0.088, 0.87, 7.6], "600 K": [0.0065, 0.065, 0.64, 5.3], "900 K": [0.0048, 0.047, 0.47, 3.9]}, "conductivity_over_relaxation_time_by_axis_1e18_per_ohm_m_s": {"best conducting": {"300 K": [0.025, 0.25, 2.5, 22], "600 K": [0.019, 0.19, 1.8, 15], "900 K": [0.014, 0.14, 1.3, 11]}, "second": {"300 K": [0.001, 0.01, 0.1, 0.67], "600 K": [0.00058, 0.0058, 0.056, 0.39], "900 K": [0.00041, 0.0041, 0.04, 0.31]}, "third": {"300 K": [null, null, null, null], "600 K": [null, null, null, null], "900 K": [null, null, null, null]}}, "fermi_level_below_the_valence_band_top_eV": {"300 K": [-0.16, -0.1, -0.04, 0.04], "600 K": [-0.36, -0.24, -0.12, 0.02], "900 K": [-0.57, -0.39, -0.21, -0.01]}, "conductivity_mass_in_electron_masses": {"300 K": [3.2, 3.2, 3.2, 3.7], "600 K": [4.4, 4.4, 4.4, 5.3], "900 K": [5.9, 5.9, 6.0, 7.3]}, "seebeck_mass_in_electron_masses": {"300 K": [4.8, 4.8, 4.7, 3.5], "600 K": [2.9, 2.9, 2.8, 2.0], "900 K": [2.1, 2.1, 2.0, 1.5]}, "highest_power_factor_over_relaxation_time_1e10_W_per_m_K2_s": {"300 K": 11, "600 K": 9.6, "900 K": 7.7}, "doping_at_that_power_factor_per_cm3": {"300 K": 4e+20, "600 K": 4e+20, "900 K": 4e+20}, "seebeck_coefficient_at_that_power_factor_microvolt_per_K": {"300 K": 185, "600 K": 196, "900 K": 203}, "gap_of_these_bands_eV": 6.25}, "ground_state": {"method": "r²SCAN", "program": "dft", "energy_above_hull_meV_per_atom": 2, "magnetic_order": "none"}, "notes_on_the_results": {"notes": ["The bands are r²SCAN's, corrected by a fit to HSE06's own levels at 37 k-points. Near the edges the fit misses a point that is left out of it by about 1 meV, on average.", "The bands have a gap of 6.25 eV, against a gap of 5.23 eV in r²SCAN with spin–orbit coupling.", "Within 0.3 eV of their top, the valence bands have maxima at Γ (one valley).", "The sums count the calculated bands' states within 1.2 eV of the band edges, with BoltzTraP2's limit on the Fermi function's argument (fd._FD_XMAX) set to 60. For the second set, our script finds the mean squared velocity at each energy in bins of 0.005 meV, on up to eight randomly shifted k-meshes.", "BoltzTraP2 interpolated the bands from 1,732 k-points that symmetry leaves distinct, and misses further points near the edges by about 1 meV. The crystal's lattice planes lie up to 9.3 Å apart, so each k-point near a band edge was put on a line of 16 across the zone, at right angles to those planes. As a check, the sums were repeated with lines of half as many, and with a Fourier series that is smoother from one line to the next, each time with other random shifts. That changes the given tables of Seebeck coefficients and conductivities by 1% or less, with a coefficient's size taken as at least 86 μV/K and at most 500. The values along an axis are null wherever it conducts under 2% as well as the best, since the fit's errors of a few meV can exceed the bands' own dispersion along it.", "The values without an axis are for grains of all orientations side by side. In so low a symmetry the axes are the conductivity's principal ones, which are found anew at each doping and temperature. It can conduct under 5% as well along the second and along the third as it does at best, so the coefficient there is of little use."]}, "run_times": {"this_property": ["r²SCAN+SOC single point with band energies, 7 runs (30 atoms, 24 k-points): from 23 s (bands at 7 k-points) to 75 s (bands at 75 k-points) on 16 vCPUs (AMD EPYC), summing to 5.8 min.", "Gaussian-process model of a hybrid's correction to the bands, 3 runs: 2 s each on 4 vCPUs (Intel Xeon), summing to 6 s.", "HSE06+SOC single point with band energies, 4 runs (30 atoms, 12 k-points, light settings): from 86 s to 3.6 min (both of those: bands at 6 k-points) on 32 vCPUs, summing to 10 min.", "r²SCAN+SOC single point with band energies, 18 runs (30 atoms, 24 k-points): from 82 s to 4.5 min (both of those: bands at 78 k-points) on 16 vCPUs (Intel Xeon), summing to 38 min.", "BoltzTraP2, band interpolation and Boltzmann transport, 3 runs (30 atoms, 18 bands): from 21 s (868 irreducible k-points) to 31 s (1,732 irreducible k-points) on 4 vCPUs (AMD EPYC), summing to 80 s.", "BoltzTraP2, band interpolation and search for valleys (30 atoms, 18 bands, 333 irreducible k-points): 4 s on 4 vCPUs (AMD EPYC).", "Together these used 17 vCPU-hours."]}}